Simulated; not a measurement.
{"formula": "C6H12O2N2", "space_group": "P-1", "property": "band gap", "method": {"name": "HSE06, without phonons or spin–orbit coupling, but for the values that name the coupling", "program": "dft", "known_error": "In our tests on crystals of molecules or rare-gas atoms, HSE06's gap was 2 to 4.6 eV narrower than our G₀W₀'s and 3.8 narrower than one measured band gap, though 0.3 above one edge of absorption."}, "notes": ["Coordinates of k are in the reciprocal axes of the conventional cell."], "caution": "The crystal's structure or ground state is in some doubt; see the notes after the results.", "structure": {"cell": {"a": 5.066, "b": 5.346, "c": 6.978, "alpha": 66.83, "beta": 85.87, "gamma": 72.36}, "sites": [["C", "2i", 0.0441, 0.4418, 0.4154], ["C", "2i", 0.1025, 0.7751, 0.808], ["C", "2i", 0.1901, 0.6259, 0.6592], ["H", "2i", 0.1158, 0.5959, 0.2829], ["H", "2i", 0.2213, 0.2488, 0.4753], ["H", "2i", 0.2778, 0.7628, 0.5254], ["H", "2i", 0.2448, 0.9489, 0.9761], ["H", "2i", 0.3611, 0.4312, 0.7357], ["H", "2i", 0.4994, 0.788, 0.8425], ["O", "2i", 0.1434, 0.1568, 0.1446], ["N", "2i", 0.2991, 0.8361, 0.8825]], "relaxed_in": "r²SCAN+rVV10", "starting_structure": "a measured one from the Crystallography Open Database"}, "values": {"band_gap_eV": 6.01, "gap_type": "indirect", "valence_top_at": "Γ", "conduction_bottom_at": "zone-boundary point k = (0, 0.5, 0.5)", "least_direct_gap_eV": 6.17, "least_direct_gap_at": "zone-boundary point k = (0, 0.5, 0.5)", "band_gap_with_spin_orbit_eV": 6.01}, "ground_state": {"method": "r²SCAN+rVV10", "program": "dft", "energy_above_hull_meV_per_atom": 61, "band_gap_eV": 4.84, "magnetic_order": "none"}, "notes_on_the_results": {"notes": ["Spin–orbit coupling doesn't change the gap in r²SCAN on this structure, and so is taken not to change HSE06's.", "The remaining notes are on the crystal's structure and ground state.", "Its volume ends 9% smaller than in the measured structure from which it began. The calculation leaves out thermal and zero-point expansion.", "Learned potentials relaxed some other structures of this formula and put them higher, and DFT didn't calculate them, so one may still be lower."]}, "run_times": {"this_property": ["HSE06 single point with band energies (22 atoms, 36 k-points, bands at 6 k-points): 11 s on 16 vCPUs (AMD EPYC).", "r²SCAN single point (22 atoms, 72 k-points): 10 s on 4 vCPUs (AMD EPYC).", "r²SCAN single point (22 atoms, 240 k-points): 4 s on 16 vCPUs (AMD EPYC).", "r²SCAN single point with band energies, 2 runs (22 atoms, 72 k-points): 6 s (bands at 30 k-points) and 7 s (bands at 229 k-points) on 16 vCPUs (AMD EPYC).", "r²SCAN+SOC single point with band energies (22 atoms, 72 k-points, with a search for the band edges over many further k-points): 10 s on 16 vCPUs (AMD EPYC).", "Together these used 11 vCPU-minutes.", "Of these, the runs added for a study of the band edges with spin–orbit coupling (methods run: r²SCAN, r²SCAN+SOC) used 7.9 vCPU-minutes.", "A calculation may also rest on runs that weren't added for it."]}}